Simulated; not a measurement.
{"formula": "InF3", "space_group": "R-3c", "property": "point defect", "of": {"defect": "interstitial In"}, "method": {"name": "r²SCAN supercell at one k-point, searched from several starting structures in PBEsol, relaxed in VASP, given its energies by single points in our DFT code, corrected for its size, and set against HSE06's band edges", "program": "VASP 6.6.1 for the supercells' structures, with our DFT code for their energies, our DFT code for the band edges and the permittivity, and pydefect 0.10.1 for the correction", "known_error": "This sort of defect wasn't checked systematically, but donors' levels deeper than 0.1 eV were 0.4 eV from measured ones on average, and anion vacancies' 0.6 eV; formation energies were 0.5 eV off for Schottky and Frenkel pairs, nearly all in halides, and a like calculation of neutral oxygen vacancies was 0.8 eV off. All those tests but the oxygen vacancies' had VASP's energies for the supercells, and not our DFT code's. The cells weren't relaxed again in our DFT code, which would usually change the energies only slightly. A capture's relaxation and emission peak are more sensitive to that."}, "notes": ["Charges from +3 to +1 were calculated, in a supercell of 64 atoms whose images lie 10.6 Å apart. There, at one mean-value k-point, away from Γ, VASP relaxed eight defect structures with PBEsol, and then, with r²SCAN, the best at each charge that the defect held. A relaxation stops, often at its first step in the second functional, once it is predicted to gain under 4 meV more in the first or 8 meV in the second, and that gain is counted. One that runs out of steps may have up to 50 meV left. The size correction (after Kumagai and Oba) uses a static permittivity of 5.8 to 6.5 by axis.", "The remaining notes are on the crystal's structure and ground state.", "The gap of a halide in r²SCAN is typically 25 to 35% too narrow, by our tests."], "caution": "Some of these results are doubtful; see the notes after them.", "values": {"host_band_gap_eV": 6.45, "stable_charges": [3, 2, 1, 0], "further_charges_may_be_stable": true, "transition_levels": [{"charges": "+3/+2", "above_valence_band_eV": 4.17, "below_conduction_band_eV": 2.28}, {"charges": "+2/+1", "above_valence_band_eV": 4.43, "below_conduction_band_eV": 2.02}, {"charges": "+1/0", "above_valence_band_eV": null, "below_conduction_band_eV": null}], "formation_energy_with_fermi_level_at_valence_band_top_eV": {"+3": -12.82, "+2": -8.65, "+1": -4.21, "0": null}, "formation_energy_with_fermi_level_in_mid_gap_eV": -3.14, "growth_for_these_energies": {"favours_the_defect": "most", "chemical_potentials_from_elements_at_0_K_eV": {"In": -0.05}, "in_equilibrium_with": ["solid InF₂ from Alexandria"]}, "opposite_growth": {"chemical_potentials_from_elements_at_0_K_eV": {"In": -7.95}, "in_equilibrium_with": ["F₂ gas at 1000 K and 1 bar"], "adds_to_formation_energy_eV": 7.9}, "unpaired_electrons": {"+3": 0, "+2": 1, "+1": 0}, "capture_of_a_carrier": {"charge_before": 2, "captures": "hole", "zero_phonon_line_eV": 4.17, "relaxation_energy_eV": null, "mean_phonon_energy_meV": null, "huang_rhys_factor": null, "classical_barrier_to_nonradiative_capture_eV": null, "emission_peak_if_radiative_eV": null, "emission_width_at_300_K_eV": null}}, "structure": {"cell": {"a": 5.294, "c": 14.604}, "sites": [["In", "6b", 0, 0, 0], ["F", "18e", 0.3667, 0, 0.25]], "relaxed_in": "r²SCAN", "starting_structure": "a measured one from the Crystallography Open Database"}, "ground_state": {"method": "r²SCAN", "program": "our DFT code", "energy_above_hull_meV_per_atom": 0, "magnetic_order": "none"}, "notes_on_the_results": {"notes": ["Aligned by the mean electrostatic potential, HSE06's valence-band top lies 0.97 eV below r²SCAN's, and its conduction-band bottom 0.35 eV above r²SCAN's, whose gap is 5.13 eV with the supercell's settings. Unless it is said below, a deep level stays put while those edges move, so its depth changes by that edge's shift.", "The formation energies and levels are from single points in our DFT code with r²SCAN, at the same k-point, on the structures that VASP relaxed: the perfect cell's and the defect's at charges of +3, +2 and +1. The elements' energies are our DFT code's too, as the chemical potentials are. The structures, the spins, the orbitals that decide which states count, the band masses and the relaxation that follows a capture are VASP's. So are r²SCAN's own gap and band edges above, and the energy by which the perfect crystal traps a carrier, which therefore compares only roughly with the energies here.", "The level (+1/0) isn't settled: at a charge of 0, its electron might trap itself in so polar a crystal, and no distortion that would trap it was calculated. It isn't known whether the defect can turn negative.", "At a charge of +3, it has 9 F at 2.14 to 2.37 Å. At a charge of +2, with one unpaired electron and 54% of the atoms' spin on one In, it has 9 F at 2.22 to 2.60 Å. At a charge of +1, it has 9 F at 2.38 to 2.83 Å.", "From its element at 0 K, whatever else that would form, it costs 0.05 eV less.", "At a charge of +2 the defect can capture a hole from the valence-band top, which frees 4.17 eV. The energy that the atoms then give to phonons is too sensitive to the small forces that were left on the initial structure, so it isn't given, and nor is what follows from it. Any error in HSE06's gap passes into these energies. The hole is taken from its band's edge, though by this method it first traps itself in this crystal, by 1.75 eV, which would lower the zero-phonon line by as much.", "These further numbers aren't settled. With a calculated band mass of 0.5 free-electron masses, a hydrogen-like model would bind the electron at a charge of 0 by roughly 0.19 eV.", "These numbers aren't settled, and are only for information. With the Fermi level at the valence-band top, the formation energy came out at 2.05 eV or less at a charge of 0. A bound isn't a run's energy, but that of the next charge with a weakly bound carrier added.", "F₂ is taken as no richer than at 1000 K and 1 bar, and all else is at 0 K. With the Fermi level less than 4.32 eV above the valence-band top its energy is below zero, so it would form until it had pushed the Fermi level back.", "The size correction reaches 3.6 eV, so the energy at a charge of +3 and +2 is less sure. Each charge's spin was chosen at a k-point that splits degenerate levels, and in PBEsol unless another came close there, so a higher one may be the true one. Only the nearest neighbours are listed, so longer bonds may be left out. HSE06 often makes so wide a gap too narrow, by a few tenths of an eV or, in the widest, by over 2 eV, so levels may lie further from one edge or both than is given, and one just inside the true gap may be missed. The edges' error also passes into the formation energies of charged states, and of those with a shallow or localised carrier."]}, "run_times": {"this_property": ["Our DFT code, r²SCAN single point (8 atoms, 108 k-points): 9 s on 4 vCPUs (Intel Xeon Platinum 8375C).", "Our DFT code, HSE06 single point with band energies (8 atoms, 50 k-points, bands at 2 k-points): 12 s on 16 vCPUs (AMD EPYC).", "Our DFT code, r²SCAN single point with band energies (8 atoms, 196 k-points, bands at 4 k-points): 7 s on 4 vCPUs (AMD EPYC).", "Our DFT code, r²SCAN DFPT Γ-point phonons, permittivity and Born charges with their ground state (8 atoms, 108 k-points, further k-points of its own for the field's response): 16 s on 16 vCPUs (AMD EPYC).", "pydefect, finite-size charge corrections, 13 runs: 3 s each on 4 vCPUs (AMD EPYC), summing to 39 s.", "Our DFT code, r²SCAN single point, 4 runs (1 k-point): from 11 s (64 atoms) to 68 s (65 atoms, spin-polarised, charged cell) on 4 vCPUs (Intel Xeon), summing to 2.5 min.", "Its runs, timed or not, include those on the perfect crystal, and any on an element, but not those behind its hull of competing phases."]}}